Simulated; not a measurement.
{"formula": "Gd3YV4O16", "space_group": "C222", "property": "Bader charges", "method": {"name": "r²SCAN, with Bader's analysis of the density", "program": "our DFT code", "known_error": "In our tests on over 100 crystals, our DFT code's and VASP's mean charges of an element differed by 0.01 e in the median, and by about 0.3 e at most, in perchlorates, where our DFT code's match a calculation with all the electrons."}, "notes": ["A Bader charge is not an oxidation state: in a salt it's usually smaller, and in an alloy it also counts how the atoms share the space.", "Our own script averages the atoms' charges, and gives any maximum of the density on a bond between two like atoms of a non-metal or metalloid to those atoms.", "The remaining notes are on the crystal's structure and ground state.", "In a wide-gap oxide of Ti, V, Nb, Ta, Mo or W, the gap in r²SCAN is typically 0 to 15% below the measured edge of absorption, by our tests.", "r²SCAN can choose the wrong magnetic order, or give one to a crystal that really has none."], "caution": "The crystal's structure or ground state is in some doubt; see the notes after the results.", "structure": {"cell": {"a": 6.326, "b": 10.171, "c": 10.174}, "sites": [["Gd", "2a", 0, 0, 0], ["Gd", "4k", 0.25, 0.25, 0.2512], ["Y", "2c", 0.5, 0, 0.5], ["V", "2b", 0, 0.5, 0], ["V", "2d", 0, 0, 0.5], ["V", "4k", 0.25, 0.25, 0.7475], ["O", "8l", 0.0784, 0.1589, 0.8395], ["O", "8l", 0.0785, 0.3423, 0.6562], ["O", "8l", 0.1722, 0.4086, 0.0913], ["O", "8l", 0.1737, 0.0908, 0.4091]], "relaxed_in": "r²SCAN", "starting_structure": "a calculated one from the Materials Project"}, "values": {"mean_charges_e": {"Gd": 2.25, "Y": 2.32, "V": 2.27, "O": -1.13}, "mean_basin_volumes_Å3": {"Gd": 13.9, "Y": 12.1, "V": 7.4, "O": 15.2}}, "ground_state": {"method": "r²SCAN", "program": "our DFT code", "energy_above_hull_meV_per_atom": 1, "magnetic_order": "ferrimagnetic", "kind_of_order_is_decided_in_this_method": false}, "notes_on_the_results": {"notes": ["The remaining notes are on the crystal's structure and ground state.", "The magnetic order is undecided, since the lowest states are too close to rank with confidence."]}, "run_times": {"this_property": ["Our DFT code, r²SCAN single point with Bader charges (24 atoms, 120 k-points, spin-polarised): 2.1 min on 16 vCPUs (Intel Xeon)."]}}